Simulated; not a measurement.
{"formula": "Cd4BeS5", "space_group": "I-4", "property": "band gap", "method": {"name": "HSE06, without phonons or spin–orbit coupling, but for the values that name the coupling", "program": "dft", "known_error": "In our tests on 150 semiconductors to which it gave 1 to 4 eV, HSE06 missed the measured gap by 0.3 eV on average, and was up to about 1 eV too narrow in ionic ones."}, "values": {"band_gap_eV": 2.6, "gap_type": "direct", "valence_top_at": "Γ", "conduction_bottom_at": "Γ", "least_direct_gap_eV": 2.6, "band_gap_with_spin_orbit_eV": 2.58}, "structure": {"cell": {"a": 8.924, "c": 5.69}, "sites": [["Cd", "8g", 0.1046, 0.2902, 0.4998], ["Be", "2a", 0, 0, 0], ["S", "2c", 0, 0.5, 0.25], ["S", "8g", 0.0836, 0.8218, 0.7862]], "relaxed_in": "r²SCAN", "starting_structure": "a calculated one, made by putting other elements into a structure from the Materials Project or the Crystallography Open Database and relaxing it with the learned potential PET-OMat"}, "ground_state": {"method": "r²SCAN", "program": "dft", "energy_above_hull_meV_per_atom": 25, "band_gap_eV": 2.04, "magnetic_order": "none"}, "notes_on_the_results": {"notes": ["The gap with spin–orbit coupling is HSE06's, less the 0.02 eV that the coupling takes from the gap in r²SCAN on this structure."]}, "run_times": {"this_property": ["HSE06 single point (10 atoms, 45 k-points): 38 s on 16 vCPUs (Intel Xeon).", "r²SCAN+SOC single point with band energies (10 atoms, 45 k-points, with a search for the band edges over many further k-points): 51 s on 16 vCPUs (AMD EPYC).", "Together these used 24 vCPU-minutes.", "Of these, the runs added for a study of the band edges with spin–orbit coupling (methods run: r²SCAN+SOC) used 14 vCPU-minutes.", "A calculation may also rest on runs that weren't added for it."]}}